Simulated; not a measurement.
{"formula": "V2RuIr", "space_group": "Immm", "property": "Mössbauer parameters", "of": {"nucleus": "193Ir"}, "method": {"name": "r²SCAN", "program": "dft", "known_error": "These runs use the DFT code's usual PAW data, as the ground state did."}, "notes": ["The hyperfine field rests on the calculated magnetic order, leaves out its orbital and dipolar parts, which can be as large, and isn't given as a value. It has hardly been tested at this nucleus, and may be several times off.", "Spin–orbit coupling is left out, which can move the gradients at and beside Ir. In our tests it moved some heavy elements' by next to nothing, and Bi's in Bi₂Se₃ by over half.", "The gradients are those of the magnetic state, whose order, uneven filling of the orbitals or slight distortion can give a site a gradient or an asymmetry that the structure's symmetry forbids.", "The remaining notes are on the crystal's structure and ground state.", "r²SCAN can give a metal moments that are too large, or that the real one lacks, and can choose the wrong order."], "structure": {"cell": {"a": 5.679, "b": 5.789, "c": 6.603}, "sites": [["V", "8n", 0.2479, 0.2851, 0], ["Ru", "4i", 0, 0, 0.2215], ["Ir", "4j", 0.5, 0, 0.2173]], "relaxed_in": "r²SCAN", "starting_structure": "a calculated one from the Alexandria database"}, "values": {"sites": {"Ir": {"isomer_shift_mm_per_s": 1.49, "quadrupole_splitting_mm_per_s": 0.59, "Vzz_1e21_V_per_m2": 3.76, "asymmetry": 0.35, "Vzz_axis": "along b (towards a neighbouring Ru)", "contact_hyperfine_field_T": null}}}, "ground_state": {"method": "r²SCAN", "program": "dft", "energy_above_hull_meV_per_atom": 0, "magnetic_order": "antiferromagnetic"}, "notes_on_the_results": {"notes": ["The parameters are for atoms at rest. Velocities are for the γ ray of 73 keV. The splitting has the sign of eQVzz, for the ground level's tabulated quadrupole moment Q of +751 mb (Stone, IAEA, INDC(NDS)-0833, 2021).", "At Ir, a coarser mesh of k-points changes the quadrupole splitting by 0.04 mm/s.", "At Ir the calculation gives a contact hyperfine field of size 12.6 T.", "By Löwdin's projections in the DFT code, Ir's d orbitals hold 7.93 electrons, and dxy + dx²−y² − (dxz + dyz)/2 − dz² is −0.03, with z along the axis of Vzz. These counts move charge from anions to cations, so they compare only between sites with like neighbours, and to about 0.03 electron. A positive imbalance makes Vzz more positive, but uneven p orbitals, which aren't counted, often outweigh it.", "The isomer shift is against Ir metal, from the density at the nucleus by a straight line that is fitted to the measured shifts of 7 sites. So few sites make the known error itself unsure, and five of them are complex ions, which we calculated in salts of our own choice."]}, "run_times": {"this_property": ["r²SCAN single point with electric field gradients (16 atoms, 864 k-points, spin-polarised): 50 s on 16 vCPUs (Intel Xeon).", "r²SCAN single point with electric field gradients on a coarser k-mesh as a check (16 atoms, 420 k-points, spin-polarised): 55 s on 16 vCPUs (Intel Xeon).", "r²SCAN single point (16 atoms, 432 k-points, spin-polarised): 74 s on 16 vCPUs (Intel Xeon).", "Together these used 48 vCPU-minutes."]}}